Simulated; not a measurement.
{"formula": "WO2F2", "space_group": "Pmc2_1", "property": "Raman spectrum", "method": {"name": "harmonic modes at Γ, from force constants by displacements in r²SCAN+rVV10, and Born charges and Raman tensors by perturbation theory in r²SCAN, with Placzek's formula for a powder's areas at 532 nm and 300 K, off resonance", "program": "The DFT code, with our own scripts for the modes, their symmetries and their areas", "known_error": "In our tests on 40 insulators, half of 110 measured Raman lines were met within 1.4%, and nine in ten within 7%; the line of largest area was the one that is measured strongest in 8 of 10 crystals (whose spectra we took from memory), and no efficiency was set against a measured one."}, "notes": ["Strongest means of largest area. Widths aren't calculated, and a narrow line may stand taller.", "A mode whose frequency is imaginary or zero has no Raman strength.", "Only a few kinds of bond are examined in naming a mode's motion, so it may also stretch others.", "Polar modes are given at their transverse frequencies, with only the Raman area that is scattered within about 15 cm⁻¹ of those. Their longitudinal and oblique waves scatter at other frequencies, and are left out of the lines, the total and the shares.", "A negative frequency is an imaginary one.", "Stability away from Γ wasn't calculated.", "The values leave out spin–orbit coupling.", "The remaining notes are on the crystal's structure and ground state.", "The gap in r²SCAN+rVV10 is typically 20 to 30% too narrow, by our tests."], "caution": "Some of these results are doubtful; see the notes after them.", "structure": {"cell": {"a": 6.459, "b": 3.878, "c": 7.67}, "sites": [["W", "2a", 0, 0.0539, 0], ["O", "2a", 0, 0.0052, 0.2284], ["O", "2a", 0, 0.496, 0.481], ["F", "4c", 0.2798, 0.0186, 0.4654]], "relaxed_in": "r²SCAN+rVV10", "starting_structure": "a calculated one from the Materials Project"}, "values": {"lines_allowed_by_symmetry": 27, "strongest_line_cm-1": 831, "strongest_line_percent_of_area": 38, "strongest_line_efficiency_1e-9_per_cm_per_sr": 730, "total_efficiency_1e-9_per_cm_per_sr": 1900, "lines": [{"frequency_cm-1": -16, "symmetry": "A2", "area_percent_of_strongest": null, "kinetic_energy_and_motion": "F 67%, O 29%"}, {"frequency_cm-1": 70, "symmetry": "A1", "area_percent_of_strongest": 5, "kinetic_energy_and_motion": "W 69%, F 25%"}, {"frequency_cm-1": 73, "symmetry": "A2", "area_percent_of_strongest": "<1", "kinetic_energy_and_motion": "W 72%, F 17%"}, {"frequency_cm-1": 176, "symmetry": "B2", "area_percent_of_strongest": "<1", "kinetic_energy_and_motion": "F 81%"}, {"frequency_cm-1": 186, "symmetry": "A1", "area_percent_of_strongest": 12, "kinetic_energy_and_motion": "F 74%"}, {"frequency_cm-1": 198, "symmetry": "B2", "area_percent_of_strongest": 1, "kinetic_energy_and_motion": "F 61%, W 28%"}, {"frequency_cm-1": 210, "symmetry": "B1", "area_percent_of_strongest": "<1", "kinetic_energy_and_motion": "F 99%"}, {"frequency_cm-1": 212, "symmetry": "A2", "area_percent_of_strongest": 1, "kinetic_energy_and_motion": "F 100%"}, {"frequency_cm-1": 214, "symmetry": "A1", "area_percent_of_strongest": 29, "kinetic_energy_and_motion": "F 79%, W 21%"}, {"frequency_cm-1": 217, "symmetry": "B1", "area_percent_of_strongest": 3, "kinetic_energy_and_motion": "F 100%"}, {"frequency_cm-1": 230, "symmetry": "B2", "area_percent_of_strongest": 2, "kinetic_energy_and_motion": "W 38%, F 32%, O 31%"}, {"frequency_cm-1": 280, "symmetry": "A1", "area_percent_of_strongest": 22, "kinetic_energy_and_motion": "O 84%"}, {"frequency_cm-1": 282, "symmetry": "B1", "area_percent_of_strongest": 1, "kinetic_energy_and_motion": "O 99%"}, {"frequency_cm-1": 307, "symmetry": "B2", "area_percent_of_strongest": 1, "kinetic_energy_and_motion": "O 79%"}, {"frequency_cm-1": 332, "symmetry": "A2", "area_percent_of_strongest": 1, "kinetic_energy_and_motion": "O 89%"}, {"frequency_cm-1": 339, "symmetry": "A1", "area_percent_of_strongest": 9, "kinetic_energy_and_motion": "O 95%"}, {"frequency_cm-1": 365, "symmetry": "B2", "area_percent_of_strongest": 4, "kinetic_energy_and_motion": "O 67%, W 26%"}, {"frequency_cm-1": 381, "symmetry": "B1", "area_percent_of_strongest": "<1", "kinetic_energy_and_motion": "O 87%"}, {"frequency_cm-1": 392, "symmetry": "A2", "area_percent_of_strongest": "<1", "kinetic_energy_and_motion": "O 71%, F 28%"}, {"frequency_cm-1": 669, "symmetry": "A2", "area_percent_of_strongest": "<1", "kinetic_energy_and_motion": "F 84%, W 16%; stretches W–F"}, {"frequency_cm-1": 678, "symmetry": "B1", "area_percent_of_strongest": "<1", "kinetic_energy_and_motion": "F 84%, W 16%; stretches W–F"}, {"frequency_cm-1": 685, "symmetry": "B2", "area_percent_of_strongest": "<1", "kinetic_energy_and_motion": "F 96%; stretches W–F"}, {"frequency_cm-1": 698, "symmetry": "A1", "area_percent_of_strongest": 5, "kinetic_energy_and_motion": "F 97%; stretches W–F"}, {"frequency_cm-1": 745, "symmetry": "A1", "area_percent_of_strongest": 39, "kinetic_energy_and_motion": "O 94%; stretches W–O"}, {"frequency_cm-1": 806, "symmetry": "B2", "area_percent_of_strongest": 24, "kinetic_energy_and_motion": "O 94%; stretches W–O"}, {"frequency_cm-1": 831, "symmetry": "A1", "area_percent_of_strongest": 100, "kinetic_energy_and_motion": "O 94%; stretches W–O"}, {"frequency_cm-1": 1044, "symmetry": "B2", "area_percent_of_strongest": "<1", "kinetic_energy_and_motion": "O 96%; stretches W–O"}], "optical_modes_by_where_symmetry_allows_them": {"Raman": "6A2", "Raman and infrared": "8A1 + 5B1 + 8B2"}, "mean_electronic_permittivity": 2.64}, "ground_state": {"method": "r²SCAN+rVV10", "program": "dft", "energy_above_hull_meV_per_atom": 60, "magnetic_order": "none"}, "notes_on_the_results": {"notes": ["In the vibration at 831 cm⁻¹, with the largest move of an atom taken as 0.1 Å, the first-order changes of length include −0.08 to +0.11 Å for W–O (1.75 to 2.10 Å long, and changing most at 1.75).", "For the three strongest lines, the sites with at least 15% of the kinetic energy are: O2 (62%) and O1 (33%) in the A1 line at 831 cm⁻¹; O1 (60%) and O2 (34%) in the A1 line at 745 cm⁻¹; F (79%) and W (21%) in the A1 line at 214 cm⁻¹. An element's sites are numbered in the structure's order.", "The lowest frequency is too near zero to tell whether the crystal would distort, since for such a vibration a real one under 30 cm⁻¹ can't be told from an imaginary one.", "The remaining notes are on the crystal's structure and ground state.", "The crystal lies 60 meV per atom above another structure of this formula, one from the Materials Project in space group Cmcm."]}, "run_times": {"this_property": ["r²SCAN+rVV10 finite-difference Γ-point phonons with their ground state (10 atoms, 54 k-points): 24 s on 16 vCPUs (AMD EPYC).", "r²SCAN DFPT permittivity and Born charges with their ground state (10 atoms, 54 k-points, further k-points of its own for the field's response): 4 s on one H100 GPU.", "r²SCAN DFPT Raman tensors and χ⁽²⁾ with their ground state (10 atoms, 24 k-points, 160-point k-mesh for the density and further k-points of its own for the field's response): 76 s on 16 vCPUs (AMD EPYC).", "Together these used 27 vCPU-minutes and 4 s of an H100."]}}